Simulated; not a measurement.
{"formula": "Rb3Rh2IrSe6", "space_group": "C2/m", "property": "electric field gradients and quadrupole couplings", "method": {"name": "r²SCAN", "program": "dft", "known_error": "These runs use's own PAW data, which differ from the ground state's."}, "notes": ["The gradients are for atoms at rest. Vzz is the tensor's principal value of largest size. A coupling is the size of eQVzz/h, for the isotope's tabulated quadrupole moment Q (Stone, IAEA, INDC(NDS)-0833, 2021). A site's number counts its element's sites in the structure's order.", "Spin–orbit coupling is left out, which can move the gradients at and beside Ir. In our tests it moved some heavy elements' by next to nothing, and Bi's in Bi₂Se₃ by over half."], "values": {"sites": {"Rb1": {"Vzz_1e21_V_per_m2": -6.93, "asymmetry": 0.03, "isotope": "87Rb", "quadrupole_coupling_size_MHz": 22.4, "highest_NQR_line_MHz": 11.2}, "Rb2": {"Vzz_1e21_V_per_m2": -6.93, "asymmetry": 0.01, "isotope": "87Rb", "quadrupole_coupling_size_MHz": 22.4, "highest_NQR_line_MHz": 11.2}, "Rh": {"Vzz_1e21_V_per_m2": 1.69, "asymmetry": 0.0}, "Ir": {"Vzz_1e21_V_per_m2": 7.03, "asymmetry": 0.0, "Vzz_axis": "at 62° to its shortest bond (to Se)", "isotope": "191Ir", "quadrupole_coupling_size_MHz": 139, "highest_NQR_line_MHz": 69.3}, "Se1": {"Vzz_1e21_V_per_m2": -9.92, "asymmetry": 0.33}, "Se2": {"Vzz_1e21_V_per_m2": -9.92, "asymmetry": 0.33}}}, "structure": {"cell": {"a": 6.728, "b": 11.653, "c": 7.71, "beta": 106.93}, "sites": [["Rb", "2a", 0, 0, 0], ["Rb", "4g", 0, 0.3332, 0], ["Rh", "4h", 0, 0.1667, 0.5], ["Ir", "2d", 0, 0.5, 0.5], ["Se", "4i", 0.221, 0, 0.6618], ["Se", "8j", 0.2205, 0.3335, 0.6617]], "relaxed_in": "r²SCAN", "starting_structure": "a calculated one from the Alexandria database"}, "ground_state": {"method": "r²SCAN", "program": "dft", "energy_above_hull_meV_per_atom": 0, "magnetic_order": "none"}, "notes_on_the_results": {"notes": ["By Löwdin's projections in the DFT code, Ir's d orbitals hold 7.93 electrons, and dxy + dx²−y² − (dxz + dyz)/2 − dz² is −0.15, with z along the axis of Vzz. These counts move charge from anions to cations, so they compare only between sites with like neighbours, and to about 0.03 electron. A positive imbalance makes Vzz more positive, but uneven p orbitals, which aren't counted, often outweigh it.", "The gradient at Ir is less sure than the known error says.", "The remaining notes are on the crystal's structure and ground state.", "At its size, the gap in r²SCAN is typically 20 to 40% too narrow, by our tests, and can be under half the real one."]}, "run_times": {"this_property": ["r²SCAN single point with electric field gradients (12 atoms, 180 k-points): 21 s on 4 vCPUs (AMD EPYC).", "r²SCAN single point (12 atoms, 180 k-points): 7 s on 16 vCPUs (AMD EPYC).", "Together these used 3.3 vCPU-minutes."]}}